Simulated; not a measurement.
{"material": "amorphous Y₂O₃ on GaP", "family": "amorphous insulators on silicon, germanium and other cubic channels", "design": {"channel": "GaP", "host": "Y", "guest": null, "share": 0.2, "nitrogen": 0}, "what": "one periodic stack of amorphous Y₂O₃ and GaP(001), with two interfaces", "formula": "Ga48Y46O81P40", "method": "A stack is periodic, with two abrupt interfaces on GaP(001), and has no native oxide, interlayer, hydrogen or fixed charge. Both of the channel's faces end in Ga. The insulator has just enough extra anions to take the electrons of the faces' cut bonds. The insulator was melted and quenched between the faces by the learned potential PET-MAD, with every mass set to 25 u, under restraints that keep the channel whole, its back bonds free of anions, the anions apart and the film unpolarised. Then r²SCAN relaxed it for up to about eight steps at one k-point, with the channel's inner planes held, and lined up the two sides by the potentials at their atoms. The insulator's edges are medians over 6 cells of the glass alone, which PET-MAD quenched and r²SCAN relaxed. They are from PBE0 with 1/ε∞ of exact exchange, in one snapshot of PET-MAD's zero-point and 300 K vibrations. The channel's edges are HSE06's at r²SCAN's lattice, with the valence edge raised as spin–orbit coupling raises r²SCAN's. The code is our DFT code, but for the channel's lattice and spin–orbit shift and the glass's ε∞, which are VASP's.", "check_against_measurements": {"summary": "This method failed its check, against internal photoemission from one group on 12 channels and photoemission from seven groups on silicon. Between channels, a change in the insulator's conduction edge over the channel's valence edge was 0.68 eV off (root mean square), where 0.5 was allowed and predicting no change gives 0.70. A change of insulator was 0.69 eV off for electrons, against 0.64, and 0.87 for holes, against 0.92. Without silica, both were about twice as far off as predicting no change. Against internal photoemission, the conduction edges of insulators other than silica lay 0.5 eV too low on silicon, on average, and 0.5 eV too high on germanium. Barriers for holes were 0.7 eV too high on average, and Al₂O₃'s and HfO₂'s on silicon 0.9 to 2.3 eV too high. Nine of the alloy channels weren't compared, SiGe among them. The channel's gap, which the barrier for electrons subtracts, is unchecked, as are the density, the permittivity and the bonds.", "properties": {}}, "caveats": ["The potential feels no long-range field, and it sets where the ions near the interface end up, and so the interface's dipole. Melting eight pairs again in r²SCAN moved their mean barriers by up to 0.7 eV, and the standard errors leave that out.", "A stack has a gap if r²SCAN gives it over 0.3 eV at its one k-point. The others are averaged in, and the mean is unsound if they are the majority.", "By our own rule, a cell is partly crystallised if its cations' strongest Bragg peak is over half a perfect crystal's. Glassy ones have 0.15 to 0.4 of it, and some lie between.", "The hybrid's gaps of these glasses can miss those of real films by about 2 eV either way. Silica's is 9.9 eV against a measured 8.9 (Afanas'ev and Stesmans, 2000)."], "this_stack": {"electron_barrier_ev": 1.135, "hole_barrier_ev": 2.091, "r2scan_gap_at_one_k_point_ev": 1.605}, "mean_of_all_stacks": {"electron_barrier_ev": 0.975, "hole_barrier_ev": 2.251, "percent_with_a_gap": 100.0}, "partly_crystallised": false, "strongest_bragg_peak_of_the_cations": 0.225, "mean_atom_of_the_channel_faces": {"bonds_to_insulator_anions": 2.0, "bonds_to_insulator_cations": 0.0, "bonds_along_the_face": 0.0, "share_with_under_four_bonds": 0.062}, "largest_force_left_ev_angstrom": 0.07, "quench_ps": 13.8, "structure_from_learned_potential": {"lattice_angstrom": [[10.9, 0.0, 0.0], [0.0, 10.9, 0.0], [0.0, 0.0, 32.033]], "sites_fractional": [["Ga", 0.0038, 0.0141, 0.4229], ["Ga", 0.2488, 0.2152, 0.4235], ["Ga", 0.0024, 0.4809, 0.4293], ["Ga", 0.2596, 0.7657, 0.4254], ["Ga", 0.4894, 0.9927, 0.4186], ["Ga", 0.764, 0.3057, 0.449], ["Ga", 0.4962, 0.5059, 0.427], ["Ga", 0.7216, 0.7177, 0.4243], ["P", 0.1343, 0.3693, 0.3858], ["P", 0.3789, 0.1229, 0.3769], ["P", 0.119, 0.872, 0.3831], ["P", 0.3675, 0.6228, 0.3837], ["P", 0.6264, 0.3704, 0.3894], ["P", 0.865, 0.1376, 0.3869], ["P", 0.635, 0.8748, 0.3828], ["P", 0.878, 0.616, 0.3867], ["Ga", 0.9975, 0.2472, 0.3427], ["Ga", 0.2452, 0.9941, 0.3391], ["Ga", 0.9965, 0.7467, 0.3411], ["Ga", 0.2479, 0.4981, 0.3408], ["Ga", 0.5074, 0.2552, 0.3402], ["Ga", 0.7592, 0.0079, 0.3412], ["Ga", 0.4976, 0.7485, 0.3413], ["Ga", 0.7478, 0.4945, 0.3424], ["P", 0.125, 0.125, 0.2977], ["P", 0.375, 0.375, 0.2977], ["P", 0.125, 0.625, 0.2977], ["P", 0.375, 0.875, 0.2977], ["P", 0.625, 0.125, 0.2977], ["P", 0.875, 0.375, 0.2977], ["P", 0.625, 0.625, 0.2977], ["P", 0.875, 0.875, 0.2977], ["Ga", 0.0, 0.0, 0.2552], ["Ga", 0.25, 0.25, 0.2552], ["Ga", 0.0, 0.5, 0.2552], ["Ga", 0.25, 0.75, 0.2552], ["Ga", 0.5, 0.0, 0.2552], ["Ga", 0.75, 0.25, 0.2552], ["Ga", 0.5, 0.5, 0.2552], ["Ga", 0.75, 0.75, 0.2552], ["P", 0.125, 0.375, 0.2127], ["P", 0.375, 0.125, 0.2127], ["P", 0.125, 0.875, 0.2127], ["P", 0.375, 0.625, 0.2127], ["P", 0.625, 0.375, 0.2127], ["P", 0.875, 0.125, 0.2127], ["P", 0.625, 0.875, 0.2127], ["P", 0.875, 0.625, 0.2127], ["Ga", 0.0, 0.25, 0.1701], ["Ga", 0.25, 0.0, 0.1701], ["Ga", 0.0, 0.75, 0.1701], ["Ga", 0.25, 0.5, 0.1701], ["Ga", 0.5, 0.25, 0.1701], ["Ga", 0.75, 0.0, 0.1701], ["Ga", 0.5, 0.75, 0.1701], ["Ga", 0.75, 0.5, 0.1701], ["P", 0.125, 0.125, 0.1276], ["P", 0.375, 0.375, 0.1276], ["P", 0.125, 0.625, 0.1276], ["P", 0.375, 0.875, 0.1276], ["P", 0.625, 0.125, 0.1276], ["P", 0.875, 0.375, 0.1276], ["P", 0.625, 0.625, 0.1276], ["P", 0.875, 0.875, 0.1276], ["Ga", 0.0016, 0.0029, 0.0861], ["Ga", 0.2543, 0.2475, 0.0863], ["Ga", 0.9938, 0.5075, 0.0845], ["Ga", 0.2459, 0.7546, 0.085], ["Ga", 0.5015, 0.999, 0.0852], ["Ga", 0.7461, 0.2582, 0.0835], ["Ga", 0.5041, 0.4956, 0.0838], ["Ga", 0.7503, 0.7483, 0.0854], ["P", 0.1203, 0.3708, 0.045], ["P", 0.3886, 0.1348, 0.0428], ["P", 0.1226, 0.8831, 0.0414], ["P", 0.3841, 0.6355, 0.0431], ["P", 0.6244, 0.3802, 0.0352], ["P", 0.8829, 0.1349, 0.0453], ["P", 0.6283, 0.8714, 0.0433], ["P", 0.8706, 0.6353, 0.0381], ["Ga", 0.9786, 0.2712, 0.9982], ["Ga", 0.2721, 0.9977, 0.005], ["Ga", 0.9652, 0.7961, 0.999], ["Ga", 0.2575, 0.4973, 0.0139], ["Ga", 0.5429, 0.2131, 0.9929], ["Ga", 0.7581, 0.0052, 0.0079], ["Ga", 0.4967, 0.767, 0.9963], ["Ga", 0.7579, 0.5058, 0.991], ["O", 0.8613, 0.5961, 0.5302], ["O", 0.735, 0.1698, 0.4826], ["O", 0.8139, 0.8186, 0.7758], ["O", 0.5558, 0.5595, 0.5678], ["O", 0.2528, 0.7999, 0.912], ["Y", 0.9662, 0.4299, 0.5306], ["O", 0.2347, 0.0361, 0.5409], ["O", 0.0099, 0.7994, 0.5584], ["O", 0.0673, 0.5585, 0.477], ["O", 0.7397, 0.242, 0.8819], ["O", 0.3942, 0.897, 0.9861], ["Y", 0.0345, 0.4114, 0.7343], ["O", 0.1791, 0.3753, 0.5331], ["O", 0.8682, 0.9217, 0.9724], ["Y", 0.3791, 0.8701, 0.6785], ["O", 0.3495, 0.6743, 0.7494], ["Y", 0.672, 0.5806, 0.512], ["Y", 0.9361, 0.1424, 0.652], ["Y", 0.7842, 0.1865, 0.5524], ["O", 0.0396, 0.7859, 0.8656], ["Y", 0.7352, 0.9685, 0.4787], ["O", 0.4211, 0.4564, 0.4759], ["O", 0.9256, 0.0457, 0.7106], ["O", 0.2276, 0.5879, 0.8499], ["O", 0.19, 0.8605, 0.7004], ["O", 0.1568, 0.3703, 0.7915], ["O", 0.7452, 0.9774, 0.5443], ["O", 0.0452, 0.5025, 0.5969], ["Y", 0.7741, 0.0444, 0.9082], ["Y", 0.9405, 0.916, 0.822], ["O", 0.1225, 0.8614, 0.7842], ["O", 0.2689, 0.816, 0.6202], ["Y", 0.9677, 0.7421, 0.4961], ["Y", 0.6241, 0.9011, 0.8366], ["O", 0.6421, 0.5884, 0.7337], ["Y", 0.8548, 0.883, 0.5974], ["Y", 0.0416, 0.5, 0.8328], ["O", 0.4526, 0.2453, 0.9461], ["O", 0.8361, 0.3931, 0.7636], ["Y", 0.4309, 0.7022, 0.5909], ["O", 0.9379, 0.9347, 0.4683], ["O", 0.6088, 0.8509, 0.7071], ["O", 0.5254, 0.7397, 0.9411], ["Y", 0.3797, 0.5207, 0.6967], ["Y", 0.5386, 0.2498, 0.8827], ["O", 0.039, 0.253, 0.9452], ["O", 0.7787, 0.8543, 0.8806], ["O", 0.4476, 0.24, 0.8222], ["O", 0.0126, 0.1056, 0.792], ["Y", 0.8734, 0.4853, 0.6311], ["Y", 0.4158, 0.9163, 0.9165], ["Y", 0.6734, 0.6993, 0.6659], ["Y", 0.8846, 0.6898, 0.9001], ["Y", 0.4755, 0.1467, 0.7654], ["O", 0.4538, 0.3486, 0.7271], ["Y", 0.1197, 0.0148, 0.7376], ["O", 0.9661, 0.0492, 0.8812], ["O", 0.5659, 0.211, 0.5597], ["O", 0.7451, 0.5548, 0.9347], ["Y", 0.6637, 0.3623, 0.7129], ["O", 0.2176, 0.9988, 0.8638], ["O", 0.4663, 0.8701, 0.5541], ["Y", 0.2604, 0.544, 0.5031], ["O", 0.2489, 0.3016, 0.8768], ["O", 0.5371, 0.9523, 0.7777], ["O", 0.7812, 0.0824, 0.6161], ["Y", 0.5875, 0.3828, 0.6054], ["O", 0.9742, 0.2261, 0.5432], ["O", 0.4116, 0.028, 0.6371], ["O", 0.9664, 0.3149, 0.8495], ["O", 0.1211, 0.1186, 0.4454], ["Y", 0.0968, 0.9331, 0.9169], ["Y", 0.102, 0.7012, 0.6052], ["Y", 0.2441, 0.8069, 0.8401], ["O", 0.2004, 0.208, 0.6309], ["O", 0.1769, 0.5282, 0.6997], ["Y", 0.3869, 0.2144, 0.6684], ["O", 0.7642, 0.7629, 0.4787], ["Y", 0.1818, 0.617, 0.9184], ["O", 0.6557, 0.834, 0.6161], ["O", 0.3158, 0.0943, 0.7237], ["O", 0.5831, 0.2524, 0.6593], ["Y", 0.1136, 0.1733, 0.8455], ["O", 0.3746, 0.8832, 0.4358], ["O", 0.6262, 0.6887, 0.8195], ["O", 0.5715, 0.0338, 0.8883], ["O", 0.5258, 0.0352, 0.4743], ["O", 0.6694, 0.3934, 0.4898], ["O", 0.2297, 0.0577, 0.953], ["Y", 0.7945, 0.6089, 0.7829], ["O", 0.0045, 0.5875, 0.7684], ["Y", 0.7407, 0.9816, 0.741], ["O", 0.0319, 0.7417, 0.9503], ["Y", 0.8282, 0.2258, 0.8065], ["O", 0.2592, 0.4712, 0.9591], ["Y", 0.3561, 0.9237, 0.5027], ["O", 0.4473, 0.8063, 0.8589], ["O", 0.2656, 0.598, 0.5707], ["Y", 0.5345, 0.7402, 0.7607], ["Y", 0.5779, 0.0049, 0.5927], ["O", 0.3829, 0.4082, 0.637], ["O", 0.7696, 0.0364, 0.8152], ["O", 0.8454, 0.5658, 0.847], ["O", 0.2379, 0.7468, 0.4838], ["Y", 0.5717, 0.6283, 0.8836], ["Y", 0.1431, 0.1825, 0.5098], ["O", 0.6835, 0.492, 0.6558], ["Y", 0.2455, 0.267, 0.9409], ["O", 0.5992, 0.6248, 0.4475], ["Y", 0.2102, 0.0118, 0.6063], ["O", 0.6729, 0.1823, 0.7505], ["O", 0.3237, 0.2184, 0.4752], ["Y", 0.5188, 0.2503, 0.4937], ["O", 0.4594, 0.6823, 0.6611], ["O", 0.7894, 0.3746, 0.5819], ["O", 0.8566, 0.3731, 0.9795], ["O", 0.6678, 0.1072, 0.9726], ["O", 0.4914, 0.4551, 0.8719], ["O", 0.885, 0.6955, 0.6384], ["Y", 0.1523, 0.7028, 0.7386], ["O", 0.017, 0.5228, 0.9031], ["Y", 0.3349, 0.412, 0.8277], ["Y", 0.8817, 0.374, 0.9094], ["Y", 0.2115, 0.3951, 0.6004], ["O", 0.0214, 0.9809, 0.6234], ["O", 0.9154, 0.3703, 0.4617], ["O", 0.936, 0.3439, 0.6763]]}, "structure_after_r2scan": {"lattice_angstrom": [[10.9, 0.0, 0.0], [0.0, 10.9, 0.0], [0.0, 0.0, 32.033]], "sites_fractional": [["Ga", 0.9983, 0.0107, 0.4222], ["Ga", 0.2445, 0.2115, 0.4252], ["Ga", 0.9953, 0.4829, 0.4287], ["Ga", 0.2592, 0.765, 0.4255], ["Ga", 0.486, 0.9918, 0.4188], ["Ga", 0.7549, 0.307, 0.4495], ["Ga", 0.4913, 0.5024, 0.4261], ["Ga", 0.7152, 0.7172, 0.4245], ["P", 0.1322, 0.3692, 0.3867], ["P", 0.3769, 0.125, 0.3773], ["P", 0.1171, 0.8705, 0.383], ["P", 0.3663, 0.6235, 0.3829], ["P", 0.6247, 0.3701, 0.3889], ["P", 0.8622, 0.1364, 0.3862], ["P", 0.6311, 0.8745, 0.3825], ["P", 0.8732, 0.6176, 0.3862], ["Ga", 0.9968, 0.2464, 0.3431], ["Ga", 0.2447, 0.9938, 0.3397], ["Ga", 0.9951, 0.746, 0.341], ["Ga", 0.2461, 0.4966, 0.341], ["Ga", 0.5062, 0.2547, 0.3403], ["Ga", 0.7574, 0.0065, 0.3412], ["Ga", 0.497, 0.7484, 0.3411], ["Ga", 0.7464, 0.4941, 0.3424], ["P", 0.125, 0.125, 0.2977], ["P", 0.375, 0.375, 0.2977], ["P", 0.125, 0.625, 0.2977], ["P", 0.375, 0.875, 0.2977], ["P", 0.625, 0.125, 0.2977], ["P", 0.875, 0.375, 0.2977], ["P", 0.625, 0.625, 0.2977], ["P", 0.875, 0.875, 0.2977], ["Ga", 0.0, 0.0, 0.2552], ["Ga", 0.25, 0.25, 0.2552], ["Ga", 0.0, 0.5, 0.2552], ["Ga", 0.25, 0.75, 0.2552], ["Ga", 0.5, 0.0, 0.2552], ["Ga", 0.75, 0.25, 0.2552], ["Ga", 0.5, 0.5, 0.2552], ["Ga", 0.75, 0.75, 0.2552], ["P", 0.125, 0.375, 0.2127], ["P", 0.375, 0.125, 0.2127], ["P", 0.125, 0.875, 0.2127], ["P", 0.375, 0.625, 0.2127], ["P", 0.625, 0.375, 0.2127], ["P", 0.875, 0.125, 0.2127], ["P", 0.625, 0.875, 0.2127], ["P", 0.875, 0.625, 0.2127], ["Ga", 0.0, 0.25, 0.1701], ["Ga", 0.25, 0.0, 0.1701], ["Ga", 0.0, 0.75, 0.1701], ["Ga", 0.25, 0.5, 0.1701], ["Ga", 0.5, 0.25, 0.1701], ["Ga", 0.75, 0.0, 0.1701], ["Ga", 0.5, 0.75, 0.1701], ["Ga", 0.75, 0.5, 0.1701], ["P", 0.125, 0.125, 0.1276], ["P", 0.375, 0.375, 0.1276], ["P", 0.125, 0.625, 0.1276], ["P", 0.375, 0.875, 0.1276], ["P", 0.625, 0.125, 0.1276], ["P", 0.875, 0.375, 0.1276], ["P", 0.625, 0.625, 0.1276], ["P", 0.875, 0.875, 0.1276], ["Ga", 0.0019, 0.0027, 0.0858], ["Ga", 0.2541, 0.2472, 0.0858], ["Ga", 0.9951, 0.505, 0.0845], ["Ga", 0.248, 0.7528, 0.0848], ["Ga", 0.5027, 0.9964, 0.0847], ["Ga", 0.7462, 0.2569, 0.0832], ["Ga", 0.5017, 0.4978, 0.0831], ["Ga", 0.747, 0.7499, 0.0849], ["P", 0.119, 0.3669, 0.0434], ["P", 0.3872, 0.1303, 0.0425], ["P", 0.1239, 0.8808, 0.0414], ["P", 0.3852, 0.6397, 0.0405], ["P", 0.6192, 0.3751, 0.0353], ["P", 0.8818, 0.1325, 0.0439], ["P", 0.6239, 0.8687, 0.0403], ["P", 0.8685, 0.6315, 0.0393], ["Ga", 0.9748, 0.2679, 0.9955], ["Ga", 0.2721, 0.994, 0.0034], ["Ga", 0.9642, 0.7908, 0.0013], ["Ga", 0.2548, 0.5, 0.0136], ["Ga", 0.5358, 0.2072, 0.9918], ["Ga", 0.7571, 0.0023, 0.0059], ["Ga", 0.4922, 0.7711, 0.9882], ["Ga", 0.7535, 0.5002, 0.9935], ["O", 0.8502, 0.5944, 0.5303], ["O", 0.7239, 0.1709, 0.4827], ["O", 0.7798, 0.8255, 0.7783], ["O", 0.5378, 0.5575, 0.5664], ["O", 0.2318, 0.8052, 0.9113], ["Y", 0.9548, 0.4272, 0.53], ["O", 0.2135, 0.0276, 0.5418], ["O", 0.9968, 0.8007, 0.5599], ["O", 0.0575, 0.5636, 0.4763], ["O", 0.7216, 0.2527, 0.8801], ["O", 0.394, 0.9043, 0.9782], ["Y", 0.0108, 0.4279, 0.7353], ["O", 0.1655, 0.3718, 0.5299], ["O", 0.87, 0.9149, 0.972], ["Y", 0.3552, 0.8612, 0.6794], ["O", 0.3262, 0.7054, 0.7387], ["Y", 0.6612, 0.5808, 0.5126], ["Y", 0.9029, 0.1462, 0.6558], ["Y", 0.7678, 0.1864, 0.5538], ["O", 0.013, 0.7941, 0.8668], ["Y", 0.7284, 0.9685, 0.4802], ["O", 0.4081, 0.4455, 0.4722], ["O", 0.8989, 0.0514, 0.7143], ["O", 0.2071, 0.5973, 0.8489], ["O", 0.1617, 0.8808, 0.6995], ["O", 0.1373, 0.3978, 0.7898], ["O", 0.7373, 0.977, 0.5455], ["O", 0.0304, 0.493, 0.5956], ["Y", 0.7502, 0.0543, 0.9056], ["Y", 0.9132, 0.9228, 0.8236], ["O", 0.0958, 0.8707, 0.7841], ["O", 0.248, 0.8087, 0.6212], ["Y", 0.9558, 0.7422, 0.4975], ["Y", 0.5991, 0.9047, 0.838], ["O", 0.6157, 0.5991, 0.7352], ["Y", 0.8437, 0.8853, 0.599], ["Y", 0.0194, 0.5153, 0.8324], ["O", 0.4409, 0.2418, 0.9457], ["O", 0.8113, 0.4067, 0.7644], ["Y", 0.4117, 0.7005, 0.5894], ["O", 0.9306, 0.9318, 0.4673], ["O", 0.5796, 0.8547, 0.7071], ["O", 0.5218, 0.7257, 0.935], ["Y", 0.3547, 0.5275, 0.6958], ["Y", 0.5203, 0.2553, 0.8815], ["O", 0.0294, 0.2537, 0.941], ["O", 0.7588, 0.8595, 0.8806], ["O", 0.4227, 0.2474, 0.8222], ["O", 0.9929, 0.115, 0.7961], ["Y", 0.8605, 0.4855, 0.6321], ["Y", 0.3744, 0.9481, 0.9091], ["Y", 0.6493, 0.7012, 0.6679], ["Y", 0.8689, 0.7008, 0.9048], ["Y", 0.4524, 0.1563, 0.7661], ["O", 0.4332, 0.36, 0.7269], ["Y", 0.0971, 0.0299, 0.7402], ["O", 0.9439, 0.0518, 0.8835], ["O", 0.5517, 0.2114, 0.5604], ["O", 0.739, 0.55, 0.9372], ["Y", 0.6394, 0.3719, 0.7148], ["O", 0.1956, 0.0088, 0.8687], ["O", 0.4514, 0.8724, 0.5555], ["Y", 0.251, 0.5412, 0.5011], ["O", 0.2296, 0.3075, 0.8782], ["O", 0.5238, 0.9658, 0.7769], ["O", 0.7556, 0.0836, 0.6174], ["Y", 0.5729, 0.3855, 0.6067], ["O", 0.9562, 0.2258, 0.5408], ["O", 0.3951, 0.0236, 0.6397], ["O", 0.9464, 0.3291, 0.8483], ["O", 0.1124, 0.1179, 0.4447], ["Y", 0.0716, 0.9348, 0.9212], ["Y", 0.0842, 0.692, 0.6055], ["Y", 0.2135, 0.8146, 0.8402], ["O", 0.2014, 0.2085, 0.6262], ["O", 0.1503, 0.5429, 0.6988], ["Y", 0.3689, 0.2163, 0.6684], ["O", 0.7545, 0.7628, 0.4789], ["Y", 0.1712, 0.6195, 0.9186], ["O", 0.6492, 0.8335, 0.6173], ["O", 0.2879, 0.1143, 0.7259], ["O", 0.5655, 0.2573, 0.6606], ["Y", 0.0838, 0.177, 0.8532], ["O", 0.3629, 0.8918, 0.4353], ["O", 0.5927, 0.6936, 0.8214], ["O", 0.5507, 0.0447, 0.887], ["O", 0.5225, 0.0317, 0.4744], ["O", 0.6598, 0.3943, 0.4901], ["O", 0.2145, 0.0604, 0.9537], ["Y", 0.7641, 0.6171, 0.7856], ["O", 0.9748, 0.6051, 0.7688], ["Y", 0.7107, 0.9888, 0.7433], ["O", 0.025, 0.7372, 0.9516], ["Y", 0.8081, 0.2346, 0.8068], ["O", 0.2497, 0.4741, 0.9586], ["Y", 0.3459, 0.93, 0.503], ["O", 0.4059, 0.8506, 0.8493], ["O", 0.2498, 0.5932, 0.5686], ["Y", 0.5074, 0.7541, 0.7624], ["Y", 0.5633, 0.0034, 0.5961], ["O", 0.3662, 0.4135, 0.6374], ["O", 0.747, 0.0461, 0.818], ["O", 0.8051, 0.5741, 0.8523], ["O", 0.2424, 0.7433, 0.4835], ["Y", 0.5889, 0.6078, 0.8848], ["Y", 0.1274, 0.1761, 0.5102], ["O", 0.6703, 0.4964, 0.6567], ["Y", 0.2342, 0.2721, 0.9426], ["O", 0.5937, 0.6214, 0.4469], ["Y", 0.1918, 0.0089, 0.6079], ["O", 0.6512, 0.1929, 0.7519], ["O", 0.3168, 0.2002, 0.4776], ["Y", 0.5103, 0.2473, 0.4942], ["O", 0.445, 0.6796, 0.658], ["O", 0.7738, 0.3729, 0.5839], ["O", 0.853, 0.3712, 0.9791], ["O", 0.6655, 0.1071, 0.9711], ["O", 0.4774, 0.4551, 0.871], ["O", 0.8855, 0.6937, 0.638], ["Y", 0.1222, 0.7202, 0.7357], ["O", 0.0006, 0.5334, 0.9017], ["Y", 0.3119, 0.4178, 0.8293], ["Y", 0.8653, 0.3845, 0.9091], ["Y", 0.202, 0.3932, 0.5973], ["O", 0.9996, 0.9989, 0.6244], ["O", 0.9064, 0.3727, 0.4601], ["O", 0.9219, 0.3459, 0.6778]]}, "definitions": "The barrier for holes is the channel's valence edge less the insulator's, and that for electrons is the insulator's conduction edge less the channel's. By our own rule, the glass's valence edge passes over one filled level for every 20 anions, which in oxides usually puts it 0.2 to 0.7 eV under the highest, and with nitrogen can put it further. Its conduction edge passes over up to as many empty levels that are spread over fewer than ten atoms.", "run_times": ["r²SCAN and HSE06 on the channel's crystal in our DFT code (8 atoms): 15 s on 16 vCPUs (AMD EPYC).", "melt, quench and vibrations of the glass with PET-MAD, 6 runs (100 atoms): 794 to 1,457 s each on 4 vCPUs (AMD EPYC, Intel Xeon).", "r²SCAN relaxation of the glass in our DFT code, 6 runs (100 atoms): 71 to 793 s each on 16 vCPUs (AMD EPYC, Intel Xeon).", "levels of the glass in our DFT code, once with HSE06 and twice with dielectric-dependent PBE0, 6 runs (100 atoms): 268 to 374 s each on 16 vCPUs (AMD EPYC, Intel Xeon).", "melt and quench of the insulator on the channel with PET-MAD, 10 runs (215 atoms): 525 to 1,135 s each on 16 vCPUs (AMD EPYC, Intel Xeon).", "r²SCAN relaxation of the stack in our DFT code, 10 runs (215 atoms): 149 to 387 s each on 16 vCPUs (AMD EPYC, Intel Xeon)."]}